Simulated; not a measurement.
{"formula": "NaH3", "space_group": "C2/m", "property": "Bader charges", "method": {"name": "r²SCAN+rVV10, with Bader's analysis of the density", "program": "our DFT code", "known_error": "In our tests on over 100 crystals, our DFT code's and VASP's mean charges of an element differed by 0.01 e in the median, and by about 0.3 e at most, in perchlorates, where our DFT code's match a calculation with all the electrons."}, "notes": ["Sites are numbered by element in the order of the structure's list, and are given only where an element's atoms differ by 0.05 e or more.", "A Bader charge is not an oxidation state: in a salt it's usually smaller, and in an alloy it also counts how the atoms share the space.", "Our own script averages the atoms' charges, and gives any maximum of the density on a bond between two like atoms of a non-metal or metalloid to those atoms.", "The remaining notes are on the crystal's structure and ground state.", "The gap in r²SCAN+rVV10 is typically 20 to 30% too narrow, by our tests."], "values": {"mean_charges_e": {"Na": 0.84, "H": -0.28}, "charges_of_unlike_sites_e": {"H1": -0.8, "H2": -0.02}, "mean_basin_volumes_Å3": {"Na": 10.4, "H": 13.9}}, "structure": {"cell": {"a": 4.526, "b": 4.547, "c": 5.31, "beta": 103.24}, "sites": [["Na", "2a", 0, 0, 0], ["H", "2b", 0, 0.5, 0], ["H", "4i", 0.0825, 0, 0.5335]], "relaxed_in": "r²SCAN+rVV10", "starting_structure": "a calculated one from the Alexandria database"}, "ground_state": {"method": "r²SCAN+rVV10", "program": "our DFT code", "energy_above_hull_meV_per_atom": 68, "magnetic_order": "none"}, "notes_on_the_results": {"notes": ["The basins leave out 2% of the cell, where the density is under 0.001 electrons per bohr³.", "The remaining notes are on the crystal's structure and ground state.", "The crystal's relaxation began in space group P2_1/m with 8 atoms in the primitive cell, and ended within 0.03 Å of the higher symmetry of space group C2/m."]}, "run_times": {"this_property": ["Our DFT code, r²SCAN+rVV10 single point with Bader charges (4 atoms, 720 k-points): 7 s on 4 vCPUs (Intel Xeon)."]}}